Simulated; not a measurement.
{"formula": "FeSe2", "space_group": "Pnnm", "property": "relaxed structure and ground state", "method": {"name": "optB86b-vdW", "program": "VASP 6.6.1", "in_general": "The crystal is relaxed with density functional theory in VASP, a plane-wave PAW code, using optB86b-vdW, a nonlocal van der Waals functional, with spin. DFT starts from a learned potential's guess (PET-MAD or PET-OMat) where that lies near the starting structure, and from the starting structure too where the guess goes far. A few collinear magnetic orders are tried wherever a moment survives, and the relaxation keeps the starting symmetry unless such an order lowers it. All this is at 0 K, for perfectly ordered crystals, without zero-point energy, spin–orbit coupling or a Hubbard U. VASP gives the energies, forces and stresses, and our own optimiser moves the atoms and the cell, with the stress corrected for the finite cutoff."}, "structure": {"cell": {"a": 4.789, "b": 5.758, "c": 3.576}, "sites": [["Fe", "2a", 0, 0, 0], ["Se", "4g", 0.2182, 0.3666, 0]], "relaxed_in": "optB86b-vdW", "starting_structure": "a measured one from the Crystallography Open Database", "before_relaxation": {"space_group": "Pnnm", "cell": {"a": 4.788, "b": 5.778, "c": 3.582}, "sites": [["Fe", "2a", 0, 0, 0], ["Se", "4g", 0.2148, 0.3692, 0]]}}, "values": {"volume_Å3_per_atom": 16.43, "density_g_per_cm3": 7.2, "band_gap_eV": 0.33, "least_direct_gap_eV": 0.86, "magnetic_order": "none"}, "measured": ["Measured at 198 K: a = 4.788 Å, b = 5.778 Å and c = 3.582 Å (Lavina et al., Crystals, 2018; COD 9017436). The relaxed volume is 0.5% smaller. In the measured cell, the relaxed fractional coordinates put every atom within 0.03 Å of its measured place."], "notes_on_the_results": {"notes": ["Relaxed FeSe₂: space group Pnnm, 6 atoms in the primitive cell, 16.43 Å³ per atom, 7.20 g/cm³", "Neighbours: Fe has 6 Se (2 at 2.36 and 4 at 2.37 Å) [FeSe₆ octahedron, angles 82 to 98°]. Se has 3 Fe (1 at 2.36 and 2 at 2.37 Å) and 1 Se at 2.59 Å. The shortest Fe–Fe distance is 3.58 Å.", "Elemental Fe couldn't be calculated in optB86b-vdW, so there is no formation energy.", "Magnetism: no moments. No lower state came from starting with parallel or opposed spins.", "Band gap (optB86b-vdW): 0.33 eV, indirect, from a point near k = (0.36, 0, 0) to the zone-boundary point k = (0, 0.5, 0.5). The least direct gap is 0.86 eV, at a point near k = (0, 0.43, 0.37). Here k is in the reciprocal axes of the conventional cell."]}, "run_times": {"this_calculation": ["VASP, optB86b-vdW single point, 13 runs: from 26 s (6 atoms, 48 k-points, spin-polarised, light settings) to 4.9 min (12 atoms, 5×5×5 k-mesh, spin-polarised, light settings) on 16 vCPUs, summing to 22 min.", "The learned potential PET-OMat, finite-difference Hessian to precondition DFT's relaxation (6 atoms): 15 s on 4 vCPUs (AMD EPYC).", "VASP, optB86b-vdW relaxation (6 atoms, 90 k-points, 3 steps): 61 s on 16 vCPUs (Intel Xeon).", "VASP, optB86b-vdW single point with band energies (6 atoms, 200 k-points, bands at 302 k-points): 91 s on 16 vCPUs (AMD EPYC).", "Together these used 6.5 vCPU-hours."]}}